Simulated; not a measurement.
{"formula": "K5PaO5", "space_group": "C2/m", "property": "spin–orbit splittings at the band edges", "method": {"name": "r²SCAN with spin–orbit coupling", "program": "dft", "known_error": "In our tests on 11 semiconductors with no atom heavier than tellurium, r²SCAN's split-off energies were typically 5% under the measured ones (in Carrier and Wei, arXiv:cond-mat/0403409), while its gaps are usually too narrow, and its spin splittings have had only one test against measurement (Sakano et al., arXiv:1205.3005)."}, "notes": ["The bands, and so the gap, were made self-consistent with spin–orbit coupling, with no atom moved.", "The crystal has an inversion, which with time reversal keeps every level twofold, so no band's spins are split.", "Coordinates of k are in the reciprocal axes of the conventional cell.", "The remaining notes are on the crystal's structure and ground state.", "Few compounds of Pa have been made, so a missing competing phase is likelier than usual.", "Where empty 5f levels set the gap, that in r²SCAN can be far narrower than a hybrid functional's, and we haven't tested it against measurement.", "With spin–orbit coupling a gap in r²SCAN is usually too narrow, so it needn't be nearer the real one than the gap without."], "caution": "Some of these results are doubtful; see the notes after them.", "values": {"r²SCAN_gap_without_the_coupling_eV": 2.59, "r²SCAN_gap_with_the_coupling_eV": 2.35, "valence_top_at": "zone-boundary point k = (1, 0, 0)", "conduction_bottom_at": "Γ", "valence_spin_splitting_meV": 0, "valence_spin_splitting_coefficient_α_eV_Å": 0, "conduction_spin_splitting_meV": 0, "conduction_spin_splitting_coefficient_α_eV_Å": 0}, "structure": {"cell": {"a": 12.386, "b": 4.984, "c": 7.322, "beta": 109.4}, "sites": [["K", "2a", 0, 0, 0], ["K", "4i", 0.3022, 0, 0.1842], ["K", "4i", 0.3232, 0, 0.6537], ["Pa", "2c", 0, 0, 0.5], ["O", "2d", 0, 0.5, 0.5], ["O", "4i", 0.1265, 0, 0.361], ["O", "4i", 0.133, 0, 0.7802]], "relaxed_in": "r²SCAN", "starting_structure": "a calculated one from the Alexandria database"}, "ground_state": {"method": "r²SCAN", "program": "dft", "energy_above_hull_meV_per_atom": 0, "magnetic_order": "none"}, "notes_on_the_results": {"notes": ["Without the coupling, the valence edge at the zone-boundary point k = (1, 0, 0) has three levels within 185 meV. With it, the second pair of levels there lies 86 meV lower than the first, and the third 735 meV lower. The closest fit to one threefold level has a split-off energy of 679 meV. That doesn't count as a value, since without the coupling another level lies 405 meV lower, and the coupling here may be strong enough to mingle the two.", "Without the coupling, the conduction edge isn't a threefold level that lies clear of the other bands, so it gets no split-off energy."]}, "run_times": {"this_property": ["r²SCAN+SOC single point with band energies (11 atoms, 48 k-points, with a search for the band edges over many further k-points): 18 s on 16 vCPUs (Intel Xeon)."]}}